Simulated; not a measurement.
{"material": "amorphous Ge₃₉Se₅₄Te₇", "family": "selector and phase-change alloys", "design": {"base": "Se", "second": "Te", "second_percent": 7, "third": "Ge", "third_percent": 39, "fourth": null, "fourth_percent": 0}, "nominal_atomic_percent": {"Ge": 39.0, "Se": 54.0, "Te": 7.0}, "method": "One cell of this glass, which learned potentials quenched from the melt and DFT then relaxed. One cell's values scatter about the glass's. The melts were cooled under a load, which was chosen to bring six trial glasses near their measured densities. So fast a quench leaves more disorder than a real glass has, and the composition may really crystallise or unmix. VASP then calculated the cells in r²SCAN+rVV10 at one k-point, without spin. A learned potential proposes how the ions follow a strain or a field, and directions in which it slides are pinned. That can leave one cell's modulus a fifth too high. The moduli are Voigt's averages, an upper bound. Neighbours are counted within 0.4 Å of the sum of their covalent radii but not across four-membered rings, and their means are over the atoms. The mean bond length averages each kind of bond's median. The formation energy is from the elements' crystals and molecules, with no correction. The electrons' responses are plain r²SCAN's. The spectrum is of independent electrons on a finer mesh, with the empty bands raised by HSE06's shift. Tauc's line is fitted where α is 100,000 to 400,000 per cm. The index is at 1550 nm, from that spectrum alone. The index leaves out the defects' absorption, below the Tauc gap or under 0.25 eV in r²SCAN. A nearly gapless cell's index can be a fifth from the others'.", "check_against_measurements": {"summary": "Against measurements on chalcogenide films and glasses, this method's mean error, and its root-mean-square error in a change, were: density 3% low and 4% (32 cases, and 1 with no value); Young's modulus 14% low and 20% (32 cases); index 7% high and 11% (18 cases); dielectric constant κ 4% high and 24% (8 cases, and 2 with no value); Tauc gap 22% low and 29% (27 cases). Over amorphous materials of all sorts, they were 1% high and 2% for 50 bond lengths, and 1% high and 13% for 53 coordination numbers. Between like materials the Tauc gap did no better than predicting no change. There were too few cases to judge dielectric constant κ. No formation energy or thermal conductivity was compared.", "properties": {"density": {"bar": "met", "least_change_taken_as_resolved": "10%"}, "Young's modulus": {"bar": "missed, with an error in a change of 20%, against a bar of 13% and 44% for predicting no change", "least_change_taken_as_resolved": "22%"}, "refractive index": {"bar": "missed, with an error in a change of 11%, against a bar of 3.5% and 22% for predicting no change", "least_change_taken_as_resolved": "13%"}, "mean bond length": {"bar": "missed, with an error in a change of 2.7% among films, against a bar of 2% and 22% for predicting no change", "least_change_taken_as_resolved": "4%"}, "mean coordination number": {"bar": "missed, with an error in a change of 13% (15% among films), against a bar of 10% and 69% for predicting no change", "least_change_taken_as_resolved": "17%"}}, "failed": {"Tauc gap, between like materials": "an error in a change of 29%, against a bar of 9% and 24% for predicting no change"}}, "atoms_in_the_cell": {"Ge": 39, "Se": 54, "Te": 7}, "density_g_per_cm3": 4.445, "youngs_modulus_gpa": 19.772, "mean_coordination": 2.74, "mean_bond_length_angstrom": 2.429, "formation_energy_ev_per_atom": -0.153, "bulk_modulus_gpa": 14.284, "shear_modulus_gpa": 7.789, "failures": [], "structure_from_the_learned_potential": {"cubic_cell_side_angstrom": 14.464, "positions_angstrom": {"Ge": [[6.992, 2.769, 0.149], [7.049, 11.336, 12.216], [10.743, 6.339, 0.621], [4.01, 6.045, 5.365], [10.256, 12.628, 2.851], [5.502, 5.744, 12.202], [8.445, 7.845, 11.235], [8.363, 4.2, 6.546], [5.8, 2.059, 11.375], [13.143, 7.84, 10.0], [9.692, 1.438, 11.286], [0.308, 6.228, 4.156], [7.97, 1.034, 4.445], [4.94, 12.834, 4.266], [3.589, 13.947, 9.998], [8.499, 10.169, 8.441], [1.994, 3.047, 5.206], [7.987, 7.528, 5.512], [13.06, 13.779, 2.866], [13.707, 4.551, 10.614], [14.378, 1.602, 5.718], [1.496, 12.942, 3.916], [13.827, 10.174, 12.868], [4.704, 10.96, 1.845], [12.565, 3.231, 13.594], [1.288, 6.837, 7.724], [14.431, 3.178, 2.268], [0.317, 1.136, 9.748], [1.725, 12.989, 7.557], [4.579, 9.255, 13.764], [9.515, 1.535, 7.478], [7.205, 5.054, 2.928], [1.256, 10.411, 3.796], [8.094, 11.265, 5.468], [8.993, 1.331, 0.386], [7.525, 4.962, 13.52], [0.733, 12.479, 11.408], [12.091, 10.041, 1.59], [14.379, 8.709, 6.791]], "Se": [[0.52, 4.89, 6.197], [6.792, 9.549, 6.655], [10.534, 8.327, 2.046], [1.531, 10.317, 6.266], [10.47, 3.712, 7.519], [2.243, 3.083, 2.863], [14.305, 1.983, 0.205], [9.242, 14.334, 12.996], [14.208, 13.119, 9.348], [11.975, 5.905, 9.411], [2.459, 13.973, 12.088], [3.223, 14.156, 5.164], [13.431, 2.027, 7.809], [6.35, 7.083, 10.451], [13.404, 12.511, 12.959], [5.039, 13.305, 1.964], [5.87, 0.106, 10.071], [8.641, 9.501, 12.824], [12.142, 8.775, 11.924], [14.097, 9.271, 0.578], [6.774, 13.322, 5.738], [5.851, 3.275, 2.204], [1.332, 10.18, 11.549], [10.88, 11.798, 0.591], [8.462, 10.796, 3.253], [7.952, 3.092, 11.031], [5.924, 6.878, 3.986], [4.454, 10.503, 4.191], [0.921, 6.805, 10.128], [2.523, 7.005, 3.729], [3.515, 11.909, 8.893], [9.894, 0.095, 9.318], [10.125, 0.406, 5.495], [12.938, 2.534, 4.029], [9.977, 11.25, 6.887], [9.062, 4.332, 4.227], [5.281, 1.492, 13.626], [9.623, 8.253, 9.191], [6.397, 9.724, 0.805], [11.98, 2.222, 11.478], [7.978, 6.364, 1.058], [4.219, 3.681, 5.81], [8.439, 14.244, 2.085], [0.874, 13.863, 1.867], [13.949, 5.51, 2.018], [7.21, 6.051, 7.319], [4.958, 10.135, 11.66], [7.473, 11.751, 9.754], [2.529, 1.043, 8.523], [13.1, 9.663, 8.505], [2.859, 10.4, 0.521], [7.211, 2.217, 7.189], [14.058, 13.715, 5.316], [13.298, 5.384, 13.01]], "Te": [[4.258, 3.999, 10.652], [12.95, 11.106, 3.846], [12.867, 7.769, 4.931], [9.732, 5.797, 12.348], [3.726, 6.796, 13.764], [3.832, 7.188, 7.701], [10.699, 3.223, 0.971]]}}, "structure_relaxed_by_dft": {"cubic_cell_side_angstrom": 14.398, "positions_angstrom": {"Ge": [[7.043, 2.702, 0.134], [7.002, 11.209, 12.184], [10.686, 6.223, 0.522], [3.919, 6.043, 5.322], [10.189, 12.467, 2.868], [5.395, 5.637, 12.18], [8.314, 7.654, 11.144], [8.389, 4.172, 6.489], [5.793, 1.919, 11.332], [13.047, 8.113, 10.115], [9.71, 1.427, 11.173], [0.434, 6.225, 3.95], [7.941, 0.891, 4.408], [4.88, 12.7, 4.325], [3.472, 13.937, 9.975], [8.506, 10.021, 8.423], [2.072, 3.028, 4.917], [7.951, 7.468, 5.538], [12.976, 13.695, 2.809], [14.063, 5.043, 10.85], [0.053, 1.612, 5.522], [1.46, 12.817, 3.925], [13.622, 10.344, 12.879], [4.626, 10.879, 1.842], [12.446, 3.327, 13.479], [1.227, 6.352, 8.186], [0.065, 3.202, 2.053], [0.331, 1.382, 9.614], [1.521, 12.914, 7.584], [4.496, 9.229, 13.633], [9.611, 1.516, 7.376], [7.178, 5.045, 2.919], [1.193, 10.28, 3.875], [8.046, 11.115, 5.46], [9.028, 1.252, 0.386], [7.432, 4.912, 13.469], [0.575, 12.736, 11.505], [12.016, 9.888, 1.638], [0.117, 8.402, 7.026]], "Se": [[0.671, 4.805, 5.805], [6.712, 9.466, 6.696], [10.547, 8.102, 2.115], [1.459, 10.306, 6.334], [10.503, 3.722, 7.477], [2.346, 2.999, 2.573], [14.292, 2.089, 14.337], [9.324, 14.238, 12.881], [13.994, 13.324, 9.416], [12.191, 6.009, 9.5], [2.384, 14.184, 12.085], [3.182, 14.015, 5.241], [13.52, 2.226, 7.6], [6.247, 6.856, 10.342], [13.217, 12.688, 13.109], [4.927, 13.232, 2.035], [5.803, 14.353, 10.052], [8.413, 9.221, 12.828], [11.814, 9.187, 11.849], [14.002, 9.213, 0.539], [6.758, 13.186, 5.764], [5.929, 3.172, 2.223], [1.177, 10.442, 11.525], [10.723, 11.565, 0.602], [8.389, 10.618, 3.248], [7.896, 2.998, 10.888], [5.909, 6.868, 3.959], [4.37, 10.38, 4.188], [0.853, 7.344, 10.722], [2.659, 6.95, 3.491], [3.259, 11.837, 8.982], [10.053, 0.092, 9.22], [10.19, 0.383, 5.387], [12.979, 2.442, 3.782], [9.971, 11.056, 6.827], [9.093, 4.424, 4.182], [5.39, 1.295, 13.591], [9.569, 8.051, 9.135], [6.323, 9.684, 0.757], [11.918, 2.368, 11.333], [7.889, 6.332, 1.021], [4.274, 3.652, 5.622], [8.339, 14.04, 2.0], [0.868, 13.795, 1.873], [13.98, 5.538, 1.836], [7.055, 5.895, 7.234], [4.867, 10.1, 11.523], [7.703, 11.672, 9.793], [2.553, 1.121, 8.443], [12.99, 9.663, 8.364], [2.794, 10.417, 0.461], [7.291, 2.138, 7.09], [13.93, 13.656, 5.252], [13.083, 5.582, 13.167]], "Te": [[4.097, 3.806, 10.783], [12.813, 10.973, 3.898], [12.999, 7.682, 4.987], [9.654, 5.635, 12.213], [3.651, 6.757, 13.721], [3.728, 7.304, 7.539], [10.686, 3.228, 1.031]]}}, "run_times": ["melt and quench on a learned NEP in LAMMPS, and an anneal on PET-MAD-S 1.6, 6 runs (100 atoms): 1,103 to 1,274 s each on 4 vCPUs (AMD EPYC).", "r²SCAN+rVV10 relaxation in VASP, 6 runs (100 atoms): 389 to 952 s each on 16 vCPUs (AMD EPYC).", "r²SCAN response to a field in VASP, 4 runs (100 atoms): 1,016 to 2,211 s each on 16 vCPUs (AMD EPYC, Intel Xeon).", "r²SCAN+rVV10 force constants in VASP, 4 runs (100 atoms): 335 to 725 s each on 16 vCPUs (AMD EPYC, Intel Xeon).", "r²SCAN+rVV10 elastic constants in VASP, 6 runs (100 atoms): 600 to 1,143 s each on 16 vCPUs (AMD EPYC, Intel Xeon).", "HSE06 levels in VASP, 4 runs (100 atoms): 143 to 205 s each on 16 vCPUs (AMD EPYC, Intel Xeon).", "r²SCAN optical spectrum in VASP, 4 runs (100 atoms): 346 to 414 s each on 16 vCPUs (AMD EPYC, Intel Xeon)."]}